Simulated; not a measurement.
{"material": "KTaO₃/K₀.₅Ag₀.₅TaO₃ on La₀.₅Y₀.₅Ga₀.₇₅In₀.₂₅O₃(001)", "family": "junctions of perovskite oxides", "design": {"substrate": "La0.5Y0.5Ga0.75In0.25O3", "face": "001", "first": "KTaO3", "second": "K0.5Ag0.5TaO3"}, "junction": "KTaO₃/K₀.₅Ag₀.₅TaO₃ on La₀.₅Y₀.₅Ga₀.₇₅In₀.₂₅O₃(001)", "structure": "perovskite", "substrate": "La₀.₅Y₀.₅Ga₀.₇₅In₀.₂₅O₃", "face": "(001)", "method": {"program": "dft", "version": "0.2.0 for most permittivities and relaxations of superlattices", "settings": "PAW at 520 eV. Each layer is relaxed in r²SCAN as a strained bulk crystal. Its band edges are those of a dielectric-dependent hybrid, which is PBE0 with its share of exact exchange set once to the inverse of the layer's electronic permittivity in r²SCAN. r²SCAN adds the shifts from a finer k-mesh and from spin–orbit coupling. The potentials at the atoms of an r²SCAN superlattice line up the two layers, whose middles are held while the interfaces relax, and the barriers are the mean of its two interfaces'."}, "check_against_measurements": {"summary": "The barrier for holes was compared with five measured junctions (Schafranek et al., 2011; Treske et al., 2015; Baniecki et al., 2017; Kim et al., 2019; Hoffmann et al., 2026), which are too few for a verdict. Two of the five are photoemission values that their authors think 0.3 and 0.4 eV too small, and two more junctions were left out since laboratories disagree. Its mean error was 0.58 eV in a value, more than the measured values' mean size of 0.34 eV, and 0.43 eV in a change between two junctions, which beats predicting no change (0.73 eV) only through one of the five. Two barriers calculated as 1.1 eV were measured as 0.16 and 0.30 eV, and one calculated as −0.54 eV as 0.15 eV. HSE06, which hadn't been chosen beforehand, did better on the same five, with 0.37 eV in a value and 0.16 eV in a change. The barrier for electrons did worse than predicting no change, with a mean error of 1.2 eV on six junctions, whose values were derived from valence offsets and gaps, or from tunnelling fits that their authors call underestimates (Kim et al., 2017 and 2019; Cho et al., 2021). Alloys and the gaps are unchecked.", "properties": {"barrier for holes": {"bar": "missed, with too few cases, an error in a change of 0.43 eV, against a bar of 0.35 and 0.73 for predicting no change, and an error in a value of 0.58 eV, against a bar of 0.17", "least_change_taken_as_resolved": "0.75 eV"}}, "failed": {"barrier for electrons": "an error in a change of 0.83 eV, against a bar of 0.13 and 0.27 for predicting no change"}}, "warnings": "An alloy is one small ordered cell, the interfaces are undoped, and the atoms don't vibrate. Whether a layer could be grown, or would relax its strain, separate or take another structure, is untested. Each bulk layer keeps a centre of inversion, so a ferroelectric is calculated unpolarised. The superlattice's free planes can polarise. In five junctions with a titanate, barring their moves in the plane changed the r²SCAN line-up by up to 0.05 eV. Relaxed in the DFT code's r²SCAN, eleven alloys' lattice constants lay from 0.1% below to 0.8% above the interpolated ones, so an alloy's strains can be out by that much. Two B cations in equal amounts are in rock-salt order, whose gap may be far from a random alloy's. The layers share an AO plane at one interface and a BO₂ plane at the other, and the barriers are the mean of the two. Those planes leave no charge even where the cations' valences differ, so any electron gas is left out.", "definitions": "The barrier for electrons is the second layer's conduction edge less the first's, and that for holes is the first's valence edge less the second's. Of the four methods, the last is the result, and the only one that the check against measurements speaks of. The substrate only sets the lattice in the plane. Strain is positive under tension, against a lattice that in an alloy is interpolated linearly between calculated ones.", "barriers_from_the_first_layer_into_the_second_eV": {"r²SCAN": {"electrons": 0.111, "holes": -0.389}, "HSE06": {"electrons": 0.113, "holes": -0.284}, "dielectric-dependent hybrid": {"electrons": 0.068, "holes": -0.424}, "that hybrid with spin–orbit coupling": {"electrons": 0.09, "holes": -0.462}}, "calculated_alignment": "between straddling and staggered, as one barrier is under 0.1 eV", "layers": [{"material": "KTaO₃", "is_an_ordered_model_of_an_alloy": false, "strains_along_the_cell_vectors_in_the_plane_percent": [-2.18, -2.18], "principal_strains_in_the_plane_percent": [-2.18, -2.18], "strain_along_the_growth_percent": 0.82, "mean_bonds_A": {"Ta–O": 1.972}, "mean_B_O_B_angles_degrees": {"in the plane": 179.8, "across the plane": 179.9}, "electronic_permittivity_r2scan": 4.86, "share_of_exact_exchange": 0.206, "orbitals_of_the_edges_r2scan": {"valence": {"O 2p": 0.999}, "conduction": {"Ta 5d": 1.0}}, "gap_eV": {"r²SCAN": 2.682, "HSE06": 3.642, "dielectric-dependent hybrid": 4.001, "that hybrid with spin–orbit coupling": 3.856}, "structure_before_relaxing_A": {"symbols": ["O", "O", "O", "O", "O", "O", "O", "O", "O", "O", "O", "O", "Ta", "Ta", "Ta", "Ta", "K", "K", "K", "K"], "cell": [[5.52, 0.0, 0.0], [0.0, 5.52, 0.0], [0.0, 0.0, 8.086219]], "positions": [[1.242, 1.518, -0.202166], [4.002, 1.242, 0.202166], [1.518, 4.278, -0.202166], [4.278, 4.002, 0.202166], [0.275986, 0.0, 2.021555], [2.484014, 2.76, 2.021555], [1.242, 1.518, 4.245275], [4.002, 1.242, 3.840943], [1.518, 4.278, 4.245275], [4.278, 4.002, 3.840943], [-0.275986, 0.0, 6.064664], [3.035986, 2.76, 6.064664], [0.0, 0.0, 0.0], [2.76, 2.76, 0.0], [0.0, 0.0, 4.043109], [2.76, 2.76, 4.043109], [2.76, 0.0, 2.021555], [0.0, 2.76, 2.021555], [2.76, 0.0, 6.064664], [0.0, 2.76, 6.064664]]}, "structure_after_relaxing_A": {"symbols": ["O", "O", "O", "O", "O", "O", "O", "O", "O", "O", "O", "O", "Ta", "Ta", "Ta", "Ta", "K", "K", "K", "K"], "cell": [[5.52, 0.0, 0.0], [0.0, 5.52, 0.0], [0.0, 0.0, 8.045713]], "positions": [[1.377539, 1.382455, 8.044877], [4.137539, 1.377545, 0.000836], [1.382461, 4.142455, 8.044877], [4.142461, 4.137545, 0.000836], [0.001007, 0.000251, 2.011428], [2.758993, 2.760251, 2.011428], [1.377539, 1.382455, 4.023692], [4.137539, 1.377545, 4.022021], [1.382461, 4.142455, 4.023692], [4.142461, 4.137545, 4.022021], [5.518993, -0.000251, 6.034284], [2.761007, 2.759749, 6.034284], [0.0, -0.0, 0.0], [2.76, 2.76, 0.0], [0.0, -0.0, 4.022856], [2.76, 2.76, 4.022856], [2.760151, 6.6e-05, 2.011428], [-0.000151, 2.760066, 2.011428], [2.759849, -6.6e-05, 6.034284], [0.000151, 2.759934, 6.034284]]}}, {"material": "K₀.₅Ag₀.₅TaO₃", "is_an_ordered_model_of_an_alloy": true, "strains_along_the_cell_vectors_in_the_plane_percent": [-1.39, -1.39], "principal_strains_in_the_plane_percent": [-1.39, -1.39], "strain_along_the_growth_percent": 0.91, "mean_bonds_A": {"Ta–O": 1.978}, "mean_B_O_B_angles_degrees": {"in the plane": 167.2, "across the plane": 170.1}, "electronic_permittivity_r2scan": 5.35, "share_of_exact_exchange": 0.187, "orbitals_of_the_edges_r2scan": {"valence": {"O 2p": 0.478, "Ag 4d": 0.522}, "conduction": {"O 2p": 0.01, "Ta 5d": 0.967, "Ag 4d": 0.023}}, "gap_eV": {"r²SCAN": 2.404, "HSE06": 3.471, "dielectric-dependent hybrid": 3.645, "that hybrid with spin–orbit coupling": 3.483}, "structure_before_relaxing_A": {"symbols": ["O", "O", "O", "O", "O", "O", "O", "O", "O", "O", "O", "O", "Ta", "Ta", "Ta", "Ta", "K", "Ag", "K", "Ag"], "cell": [[5.52, 0.0, 0.0], [0.0, 5.52, 0.0], [0.0, 0.0, 7.983934]], "positions": [[1.242, 1.518, -0.199592], [4.002, 1.242, 0.199592], [1.518, 4.278, -0.199592], [4.278, 4.002, 0.199592], [0.276008, 0.0, 1.995983], [2.483992, 2.76, 1.995983], [1.242, 1.518, 4.191559], [4.002, 1.242, 3.792374], [1.518, 4.278, 4.191559], [4.278, 4.002, 3.792374], [-0.276008, 0.0, 5.98795], [3.036008, 2.76, 5.98795], [0.0, 0.0, 0.0], [2.76, 2.76, 0.0], [0.0, 0.0, 3.991967], [2.76, 2.76, 3.991967], [2.76, 0.0, 1.995983], [0.0, 2.76, 1.995983], [2.76, 0.0, 5.98795], [0.0, 2.76, 5.98795]]}, "structure_after_relaxing_A": {"symbols": ["O", "O", "O", "O", "O", "O", "O", "O", "O", "O", "O", "O", "Ta", "Ta", "Ta", "Ta", "K", "Ag", "K", "Ag"], "cell": [[5.52, 0.0, 0.0], [0.0, 5.52, 0.0], [0.0, 0.0, 7.988897]], "positions": [[1.254091, 1.505907, 7.80757], [4.010598, 1.250602, 1.6e-05], [1.509402, 4.269398, 7.988882], [4.265909, 4.014093, 0.181327], [0.090579, 0.146783, 1.997224], [2.61322, 2.669327, 1.997224], [1.254091, 1.505907, 4.175776], [4.010598, 1.250602, 3.994433], [1.509402, 4.269398, 3.994464], [4.265909, 4.014093, 3.813121], [5.429421, -0.146783, 5.991673], [2.90678, 2.850673, 5.991673], [0.0, 0.0, 0.0], [2.76, 2.76, 0.0], [0.0, 0.0, 3.994449], [2.76, 2.76, 3.994449], [2.782623, -0.022651, 1.997224], [0.016087, 2.744069, 1.997224], [2.737377, 0.022651, 5.991673], [-0.016087, 2.775931, 5.991673]]}}], "superlattice": {"thicknesses_A": {"K₀.₅Ag₀.₅TaO₃": 22.0, "KTaO₃": 26.1}, "atoms_held": [1, 3, 6, 8, 11, 14, 17, 20, 23, 26, 29, 31, 34, 36, 39, 42, 45, 48, 51, 53, 56, 59, 63, 66, 70, 73, 76, 79, 82, 85, 89, 92, 95, 98, 102, 105, 108, 111, 115, 118], "structure_before_relaxing_A": {"symbols": ["O", "O", "O", "O", "O", "O", "O", "O", "O", "O", "O", "O", "O", "O", "O", "O", "O", "O", "O", "O", "O", "O", "O", "O", "O", "O", "O", "O", "O", "O", "O", "O", "O", "Ta", "Ta", "Ta", "Ta", "Ta", "Ta", "Ta", "Ta", "Ta", "Ta", "Ta", "K", "K", "K", "Ag", "Ag", "Ag", "K", "K", "Ag", "Ag", "Ag", "O", "O", "O", "O", "O", "O", "O", "O", "O", "O", "O", "O", "O", "O", "O", "O", "O", "O", "O", "O", "O", "O", "O", "O", "O", "O", "O", "O", "O", "O", "O", "O", "O", "O", "O", "O", "O", "O", "O", "Ta", "Ta", "Ta", "Ta", "Ta", "Ta", "Ta", "Ta", "Ta", "Ta", "Ta", "Ta", "Ta", "K", "K", "K", "K", "K", "K", "K", "K", "K", "K", "K", "K", "K"], "cell": [[5.52, 0.0, 0.0], [0.0, 5.52, 0.0], [0.0, 0.0, 48.118034]], "positions": [[1.254091, 1.505907, 47.936707], [1.254091, 1.505907, 7.80757], [1.254091, 1.505907, 15.796467], [4.010598, 1.250602, 7.988913], [4.010598, 1.250602, 15.97781], [1.509402, 4.269398, 48.118019], [1.509402, 4.269398, 7.988882], [1.509402, 4.269398, 15.977779], [4.265909, 4.014093, 8.170224], [4.265909, 4.014093, 16.159121], [0.090579, 0.146783, 1.997224], [0.090579, 0.146783, 9.986121], [0.090579, 0.146783, 17.975018], [2.61322, 2.669327, 1.997224], [2.61322, 2.669327, 9.986121], [2.61322, 2.669327, 17.975018], [1.254091, 1.505907, 4.175776], [1.254091, 1.505907, 12.164673], [1.254091, 1.505907, 20.15357], [4.010598, 1.250602, 3.994433], [4.010598, 1.250602, 11.98333], [4.010598, 1.250602, 19.972227], [1.509402, 4.269398, 3.994464], [1.509402, 4.269398, 11.983361], [1.509402, 4.269398, 19.972258], [4.265909, 4.014093, 3.813121], [4.265909, 4.014093, 11.802018], [4.265909, 4.014093, 19.790915], [5.429421, 5.373217, 5.991673], [5.429421, 5.373217, 13.98057], [2.90678, 2.850673, 5.991673], [2.90678, 2.850673, 13.98057], [2.90678, 2.850673, 21.969467], [-0.0, -0.0, -0.0], [-0.0, -0.0, 7.988897], [-0.0, -0.0, 15.977794], [2.76, 2.76, 7.988897], [2.76, 2.76, 15.977794], [-0.0, -0.0, 3.994449], [-0.0, -0.0, 11.983346], [-0.0, -0.0, 19.972243], [2.76, 2.76, 3.994449], [2.76, 2.76, 11.983346], [2.76, 2.76, 19.972243], [2.782623, 5.497349, 1.997224], [2.782623, 5.497349, 9.986121], [2.782623, 5.497349, 17.975018], [0.016087, 2.744069, 1.997224], [0.016087, 2.744069, 9.986121], [0.016087, 2.744069, 17.975018], [2.737377, 0.022651, 5.991673], [2.737377, 0.022651, 13.98057], [5.503913, 2.775931, 5.991673], [5.503913, 2.775931, 13.98057], [5.503913, 2.775931, 21.969467], [1.377539, 1.382455, 23.980059], [1.377539, 1.382455, 32.025772], [1.377539, 1.382455, 40.071485], [4.137539, 1.377545, 23.981731], [4.137539, 1.377545, 32.027444], [4.137539, 1.377545, 40.073157], [4.137539, 1.377545, 0.000836], [1.382461, 4.142455, 23.980059], [1.382461, 4.142455, 32.025772], [1.382461, 4.142455, 40.071485], [4.142461, 4.137545, 23.981731], [4.142461, 4.137545, 32.027444], [4.142461, 4.137545, 40.073157], [4.142461, 4.137545, 0.000836], [0.001007, 0.000251, 25.992323], [0.001007, 0.000251, 34.038036], [0.001007, 0.000251, 42.083749], [2.758993, 2.760251, 25.992323], [2.758993, 2.760251, 34.038036], [2.758993, 2.760251, 42.083749], [1.377539, 1.382455, 28.004587], [1.377539, 1.382455, 36.0503], [1.377539, 1.382455, 44.096013], [4.137539, 1.377545, 28.002916], [4.137539, 1.377545, 36.048629], [4.137539, 1.377545, 44.094342], [1.382461, 4.142455, 28.004587], [1.382461, 4.142455, 36.0503], [1.382461, 4.142455, 44.096013], [4.142461, 4.137545, 28.002916], [4.142461, 4.137545, 36.048629], [4.142461, 4.137545, 44.094342], [5.518993, 5.519749, 21.969466], [5.518993, 5.519749, 30.015179], [5.518993, 5.519749, 38.060892], [5.518993, 5.519749, 46.106605], [2.761007, 2.759749, 30.015179], [2.761007, 2.759749, 38.060892], [2.761007, 2.759749, 46.106605], [-0.0, -0.0, 23.980895], [-0.0, -0.0, 32.026608], [-0.0, -0.0, 40.072321], [2.76, 2.76, 23.980895], [2.76, 2.76, 32.026608], [2.76, 2.76, 40.072321], [2.76, 2.76, 0.0], [-0.0, -0.0, 28.003751], [-0.0, -0.0, 36.049464], [-0.0, -0.0, 44.095177], [2.76, 2.76, 28.003751], [2.76, 2.76, 36.049464], [2.76, 2.76, 44.095177], [2.760151, 6.6e-05, 25.992323], [2.760151, 6.6e-05, 34.038036], [2.760151, 6.6e-05, 42.083749], [5.519849, 2.760066, 25.992323], [5.519849, 2.760066, 34.038036], [5.519849, 2.760066, 42.083749], [2.759849, 5.519934, 21.969466], [2.759849, 5.519934, 30.015179], [2.759849, 5.519934, 38.060892], [2.759849, 5.519934, 46.106605], [0.000151, 2.759934, 30.015179], [0.000151, 2.759934, 38.060892], [0.000151, 2.759934, 46.106605]]}, "structure_after_relaxing_A": {"symbols": ["O", "O", "O", "O", "O", "O", "O", "O", "O", "O", "O", "O", "O", "O", "O", "O", "O", "O", "O", "O", "O", "O", "O", "O", "O", "O", "O", "O", "O", "O", "O", "O", "O", "Ta", "Ta", "Ta", "Ta", "Ta", "Ta", "Ta", "Ta", "Ta", "Ta", "Ta", "K", "K", "K", "Ag", "Ag", "Ag", "K", "K", "Ag", "Ag", "Ag", "O", "O", "O", "O", "O", "O", "O", "O", "O", "O", "O", "O", "O", "O", "O", "O", "O", "O", "O", "O", "O", "O", "O", "O", "O", "O", "O", "O", "O", "O", "O", "O", "O", "O", "O", "O", "O", "O", "O", "Ta", "Ta", "Ta", "Ta", "Ta", "Ta", "Ta", "Ta", "Ta", "Ta", "Ta", "Ta", "Ta", "K", "K", "K", "K", "K", "K", "K", "K", "K", "K", "K", "K", "K"], "cell": [[5.52, 0.0, 0.0], [0.0, 5.52, 0.0], [0.0, 0.0, 48.118034]], "positions": [[1.367098, 1.391524, 48.050243], [1.254091, 1.505907, 7.80757], [1.253624, 1.504046, 15.809255], [4.010598, 1.250602, 7.988913], [4.009445, 1.247006, 15.978634], [1.416734, 4.165237, 48.094179], [1.509402, 4.269398, 7.988882], [1.510892, 4.268438, 15.978378], [4.265909, 4.014093, 8.170224], [4.268482, 4.008947, 16.150441], [0.057732, 0.083623, 1.99565], [0.090579, 0.146783, 9.986121], [0.075038, 0.123757, 17.977052], [2.675713, 2.700565, 1.995655], [2.61322, 2.669327, 9.986121], [2.630814, 2.679646, 17.976925], [1.255248, 1.503084, 4.133889], [1.254091, 1.505907, 12.164673], [1.23638, 1.515854, 20.111213], [4.008608, 1.233281, 3.990227], [4.010598, 1.250602, 11.98333], [3.998573, 1.242344, 19.982374], [1.524442, 4.269085, 3.990269], [1.509402, 4.269398, 11.983361], [1.511994, 4.27591, 19.980846], [4.286865, 3.991541, 3.847032], [4.265909, 4.014093, 11.802018], [4.266281, 4.006037, 19.843248], [5.439274, 5.380909, 5.991366], [5.429421, 5.373217, 13.98057], [2.89832, 2.839841, 5.991276], [2.90678, 2.850673, 13.98057], [2.836227, 2.805534, 21.975992], [0.00963, -0.006374, -0.005284], [0.0, 0.0, 7.988897], [-0.001299, -0.003779, 15.978625], [2.76, 2.76, 7.988897], [2.760902, 2.758728, 15.978508], [0.002517, -0.010005, 3.993692], [0.0, 0.0, 11.983346], [-0.002416, -0.002556, 19.976684], [2.769142, 2.756177, 3.993806], [2.76, 2.76, 11.983346], [2.750644, 2.753188, 19.97677], [2.777802, 5.499044, 1.971135], [2.782623, 5.497349, 9.986121], [2.778766, 5.496638, 17.980961], [0.021657, 2.737003, 1.991674], [0.016087, 2.744069, 9.986121], [0.010853, 2.741524, 17.97896], [2.740403, 0.018483, 5.990256], [2.737377, 0.022651, 13.98057], [5.510974, 2.767042, 5.98312], [5.503913, 2.775931, 13.98057], [5.497295, 2.757399, 21.97775], [1.345587, 1.407951, 23.919448], [1.377539, 1.382455, 32.025772], [1.3804, 1.378788, 40.068461], [4.113213, 1.354509, 23.99086], [4.137539, 1.377545, 32.027444], [4.140353, 1.378458, 40.072147], [4.113814, 1.342445, -0.0233], [1.400615, 4.16201, 23.993163], [1.382461, 4.142455, 32.025772], [1.380713, 4.138824, 40.071317], [4.147521, 4.126191, 24.035054], [4.142461, 4.137545, 32.027444], [4.140757, 4.138442, 40.074682], [4.184118, 4.094867, 0.060523], [0.015765, 0.013164, 25.990283], [0.001007, 0.000251, 34.038036], [0.005397, 0.001986, 42.081857], [2.742049, 2.738551, 25.989978], [2.758993, 2.760251, 34.038036], [2.756371, 2.75357, 42.081835], [1.380589, 1.376397, 28.015397], [1.377539, 1.382455, 36.0503], [1.382029, 1.375837, 44.106158], [4.140903, 1.379586, 28.003156], [4.137539, 1.377545, 36.048629], [4.142027, 1.376893, 44.091522], [1.377413, 4.135967, 28.003303], [1.382461, 4.142455, 36.0503], [1.380851, 4.135751, 44.091872], [4.137432, 4.13941, 27.990403], [4.142461, 4.137545, 36.048629], [4.14114, 4.136748, 44.075614], [5.468623, 5.43257, 21.975965], [5.516249, 5.515991, 30.014161], [5.518993, 5.519749, 38.060892], [5.50136, 5.497252, 46.102726], [2.762766, 2.761438, 30.014172], [2.761007, 2.759749, 38.060892], [2.781334, 2.777115, 46.102522], [-0.00847, -0.007537, 23.977473], [0.0, 0.0, 32.026608], [0.000777, -0.001057, 40.071913], [2.758947, 2.761278, 23.978091], [2.76, 2.76, 32.026608], [2.760308, 2.758358, 40.071937], [2.761187, 2.745181, -0.005413], [7e-05, -0.001186, 28.002331], [0.0, 0.0, 36.049464], [0.000485, -0.004878, 44.092529], [2.758157, 2.756743, 28.002739], [2.76, 2.76, 36.049464], [2.76274, 2.757395, 44.092602], [2.757591, -0.00259, 25.996238], [2.760151, 6.6e-05, 34.038036], [2.761025, -0.002535, 42.081413], [5.516958, 2.757557, 25.988417], [5.519849, 2.760066, 34.038036], [5.521005, 2.757379, 42.081448], [2.745399, 5.528042, 22.000622], [2.759642, 5.518638, 30.014708], [2.759849, 5.519934, 38.060892], [2.761781, 5.514879, 46.096814], [-0.000554, 2.759027, 30.014478], [0.000151, 2.759934, 38.060892], [0.001897, 2.755013, 46.103903]]}}, "run_times": ["r²SCAN relaxation of a strained layer in the DFT code, 4 runs (20 atoms): 20 to 42 s each on 16 vCPUs (AMD EPYC).", "r²SCAN bands and permittivity of a strained layer in the DFT code, 2 runs (20 atoms): 72 to 86 s each on 16 vCPUs (AMD EPYC).", "r²SCAN, HSE06, dielectric-dependent hybrid and spin–orbit levels of a strained layer in the DFT code, 2 runs (20 atoms): 112 to 114 s each on 16 vCPUs (AMD EPYC).", "r²SCAN relaxation of the superlattice (120 atoms): 153 s on 16 vCPUs (AMD EPYC)."]}